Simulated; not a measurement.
{"formula": "Ca3Pd2Pt", "space_group": "P4/mmm", "property": "plasma frequency and Fermi velocity", "method": {"name": "r²SCAN", "program": "The DFT code and BoltzTraP2 26.3.1", "known_error": "In our tests on 28 metals, its plasma frequencies missed the measured ones by 13% in the median and were mostly too high, most of all in the magnets Fe and FeSn, at 1.7 and 2.6 times the measured."}, "notes": ["BoltzTraP2 interpolated the bands from 385 irreducible k-points. The sums over the Fermi surface are at 300 K, without spin–orbit coupling. The plasma frequency is Drude's, unscreened. All electrons are taken to have one mean free path λ, which isn't calculated. Correlations that make electrons heavier are left out."], "caution": "The crystal's structure or ground state is in some doubt; see the notes after the results.", "structure": {"cell": {"a": 3.491, "c": 10.478}, "sites": [["Ca", "1a", 0, 0, 0], ["Ca", "2g", 0, 0, 0.3382], ["Pd", "2h", 0.5, 0.5, 0.1673], ["Pt", "1d", 0.5, 0.5, 0.5]], "relaxed_in": "r²SCAN", "starting_structure": "a calculated one from the Alexandria database"}, "values": {"plasma_frequency_eV": 3.96, "rms_fermi_velocity_1e5_m_per_s": 6.88, "resistivity_times_mean_free_path_1e-16_ohm_m2": 23.4, "lowest_plasma_frequency_eV": 3.66, "highest_plasma_frequency_eV": 4.51, "resistivity_times_mean_free_path_along_best_axis_1e-16_ohm_m2": 20.4, "resistivity_times_mean_free_path_along_worst_axis_1e-16_ohm_m2": 25.3}, "ground_state": {"method": "r²SCAN", "program": "dft", "energy_above_hull_meV_per_atom": 26, "magnetic_order": "none"}, "notes_on_the_results": {"notes": ["The plasma frequency is 3.66 eV in the ab plane and 4.51 along c, with a root mean square of 3.96. On their own k-mesh, these sums have 0.27 states per eV and atom at the Fermi level.", "The resistivity times λ is 25.3 × 10⁻¹⁶ Ω m² in the ab plane and 20.4 along c, with a harmonic mean of 23.4.", "The remaining notes are on the crystal's structure and ground state.", "Another structure of this formula, one from Alexandria in space group Cmmm, lies 5 meV per atom below the crystal."]}, "run_times": {"this_property": ["r²SCAN single point with band energies, 2 runs (6 atoms, 384 k-points): 15 s (bands at 72 k-points) and 15 s (bands at 164 k-points) on 4 vCPUs (AMD EPYC).", "r²SCAN single point with band energies, 3 runs (6 atoms, 384 k-points): from 8 s to 9 s (both of those: bands at 320 k-points) on 16 vCPUs (AMD EPYC), summing to 26 s.", "BoltzTraP2, band interpolation and Boltzmann transport, 3 runs (6 atoms, 5 bands): from 9 s (385 irreducible k-points) to 15 s (72 irreducible k-points) on 4 vCPUs (AMD EPYC), summing to 37 s.", "Together these used 11 vCPU-minutes."]}}